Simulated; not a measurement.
{"material": "amorphous SiO₂/largely crystalline HfO₂ with an oxide layer of 75% Tc and 25% B", "family": "dipole layers between amorphous silica and largely crystalline hafnia", "design": {"dopant": "B", "codopant": "Tc", "share": 75}, "added_cations_1e14_per_cm2": {"B": 1.81, "Tc": 5.44}, "method": "Learned potentials made this structure. NEP89 quenched the two films, and PET-MAD relaxed them, and then, with every mass set to 25 u, melted the middle of the stack at 5000 K, held it at 3200 K for 4.5 ps, cooled it to 1400 K in 9 ps and then to 100 K, and relaxed it. r²SCAN at 500 eV (PAW, Γ point, dipole correction) then relaxed it for up to 12 steps, towards 0.12 eV/Å. Atoms tagged 0 stayed where the potentials put them, and those tagged 2 moved as one body. The undoped stacks' and crystalline oxides' values were calculated beforehand in the DFT code, with the same PAW files. A threshold shift is the vacuum step of a blank, which is the same stack with a layer of HfO₂, less this stack's. In trials with Tc alone, no chain of bonds joined the silica to the hafnia in 8 of 11 cells. The shift of such a cell is that of two separate faces with the oxide between them, and not of a bonded gate stack.", "check_against_measurements": "This method missed its check: for six elements, differences between mean shifts were 0.32 V off, where 0.25 was allowed and predicting no change gives 0.44. That supports a large change's direction, and not its size. The other quantities are unchecked. No measured shift was compared for B. No measured shift was compared for Tc.", "limits": "There is no silicon channel, gate metal or fixed charge, and the layer was put at the interface by hand. The potentials have no explicit long-range electrostatics. PET-MAD's energies favour large dipoles more than r²SCAN's do, so it probably exaggerates differences between layers. The slab's free faces can set its gap. The melt's height is fixed by an assumed volume for each oxide, which the added thickness mostly repeats.", "note": "This is one small glass. Its step scatters from glass to glass by 0.6 to 1.2 V, depending on the layer, so only the mean of many is a prediction. A state's shares are as the DFT code divides it among the atoms, and another division would give other shares.", "zero_of_the_shifts": "The blank only adds HfO₂ to HfO₂, which should shift nothing, yet its vacuum step lies 0.26 ± 0.05 V from that of the stack with no layer, for an unknown cause. So the zero of these shifts is unsure by about that much, and those from the blank were mostly more negative than the measured ones.", "r2SCAN": {"vacuum_step_hafnia_less_silica_eV": -0.152, "slab_gap_eV": 0.415, "highest_filled_state_shares": {"O": 0.95, "Si": 0.0, "Hf": 0.04, "B": 0.0, "Tc": 0.0}, "lowest_empty_state_shares": {"O": 0.47, "Si": 0.01, "Hf": 0.02, "B": 0.01, "Tc": 0.5}, "threshold_shift_V": -1.754, "largest_force_left_eV_per_angstrom": 0.086, "dopants": {"B": {"effective_coordination_number": 3.38, "oxygen_bond_angstrom": 1.415, "share_of_its_oxygens_on_Si": 0.14, "share_of_its_oxygens_on_Hf": 0.57}, "Tc": {"effective_coordination_number": 4.05, "oxygen_bond_angstrom": 1.733, "share_of_its_oxygens_on_Si": 0.12, "share_of_its_oxygens_on_Hf": 0.42}}, "Si_O_Si_bridges": 46, "oxygens_on_one_Si": 4, "O_O_bonds": 0}, "structure_from_the_learned_potentials": {"cell_angstrom": [10.5, 10.5, 32.0], "elements": "O O O O O Si O Si O O O O Si O Si O Si O Si O O O O Si O Si Si Si O Si O O O Si O Si Si O Si Si O O Si O O Si O Si O O O O O O O Si Si O O O O Si O O O O O O Si O O Si O Hf O O O O Hf Hf O O Hf O O Hf O O Hf O Hf O O O O O Hf O Hf O O O O O O O Hf O O O Hf Hf Hf O O Hf O Hf Hf O O O Hf Hf Hf O O O O O O Hf Hf Hf O O Hf O O O O O O Hf O O O O B O Tc Tc Tc O O O Tc O O O O B O Tc O O O O O O O O O O Tc O", "tags": "00010111010101100110000000010110111000000010110111001100010111111011110112222121121122112121222212112222122121122112121222111122211211121111121211111111111111111111111111111111", "positions_angstrom": [[1.98, 3.914, 8.174], [7.871, 2.614, 8.291], [5.545, 5.747, 6.795], [4.609, 7.61, 10.11], [4.013, 0.08, 6.215], [2.258, 2.015, 11.52], [3.404, 5.266, 10.533], [0.875, 4.071, 13.335], [9.98, 6.447, 5.414], [8.614, 1.998, 12.887], [4.756, 4.007, 8.563], [5.556, 0.872, 11.886], [0.583, 4.335, 8.903], [6.585, 9.335, 10.423], [3.726, 8.324, 11.266], [0.914, 9.46, 9.153], [7.845, 2.907, 6.676], [1.157, 2.89, 12.272], [2.074, 10.428, 9.705], [8.814, 4.104, 6.155], [8.344, 1.584, 5.841], [6.611, 7.559, 8.472], [1.002, 4.284, 5.76], [5.262, 9.753, 6.831], [1.362, 9.98, 6.639], [8.335, 0.04, 6.363], [10.143, 5.045, 6.254], [8.729, 0.622, 12.034], [5.351, 8.254, 6.208], [5.71, 4.258, 12.555], [10.12, 10.358, 12.4], [2.798, 0.661, 8.467], [9.793, 4.359, 13.162], [6.127, 9.85, 11.883], [3.085, 1.224, 12.644], [9.176, 7.733, 6.052], [5.084, 4.227, 6.994], [10.095, 8.07, 7.349], [2.203, 3.553, 6.585], [0.196, 9.522, 7.704], [6.27, 3.27, 6.426], [4.989, 9.603, 8.418], [4.62, 1.488, 13.053], [9.394, 0.018, 7.618], [8.71, 1.081, 10.445], [4.259, 3.992, 10.083], [2.123, 1.965, 6.28], [2.074, 5.797, 11.257], [7.596, 10.053, 12.56], [5.623, 4.06, 10.962], [6.756, 10.362, 6.702], [8.835, 9.25, 5.434], [2.45, 7.366, 11.543], [4.774, 3.287, 18.726], [10.26, 2.956, 9.076], [2.582, 0.539, 6.868], [6.294, 7.138, 6.925], [3.13, 9.681, 10.642], [7.734, 7.048, 6.244], [6.363, 7.463, 14.838], [8.511, 3.624, 10.824], [8.575, 3.57, 12.457], [7.243, 4.282, 13.022], [1.77, 5.294, 12.773], [1.372, 1.05, 10.604], [10.331, 5.324, 7.856], [3.35, 2.732, 10.552], [0.886, 5.236, 10.254], [8.796, 2.522, 9.648], [4.897, 3.061, 13.259], [3.7, 4.014, 6.177], [5.707, 8.519, 9.365], [10.338, 5.288, 21.319], [1.783, 7.364, 25.059], [5.28, 0.681, 26.586], [0.032, 0.995, 24.76], [5.279, 3.488, 26.524], [3.505, 2.36, 20.77], [8.783, 2.114, 25.054], [2.902, 3.564, 19.126], [1.337, 9.812, 22.25], [1.78, 0.682, 26.582], [3.525, 3.668, 22.442], [1.288, 6.45, 19.171], [5.284, 8.742, 26.533], [5.283, 7.366, 25.063], [3.698, 6.952, 15.318], [6.596, 0.066, 21.819], [3.533, 10.03, 26.158], [3.21, 4.952, 20.653], [0.034, 10.032, 26.156], [5.144, 4.914, 22.522], [3.532, 0.996, 24.766], [8.783, 5.929, 26.584], [5.278, 5.928, 26.586], [7.036, 8.774, 24.581], [3.346, 8.794, 22.494], [0.032, 6.248, 24.764], [5.303, 1.156, 20.887], [9.028, 10.12, 22.988], [1.781, 5.928, 26.58], [3.532, 6.249, 24.764], [1.779, 3.489, 26.519], [7.032, 6.249, 24.771], [8.682, 8.974, 20.712], [3.526, 3.518, 24.569], [0.03, 4.778, 26.149], [1.825, 4.777, 22.767], [0.032, 8.769, 24.578], [1.788, 2.208, 22.916], [0.2, 3.536, 22.297], [3.528, 4.778, 26.15], [5.281, 2.114, 25.057], [5.862, 5.193, 19.678], [3.03, 1.839, 15.31], [7.034, 10.032, 26.162], [5.227, 2.343, 22.862], [1.781, 2.113, 25.05], [7.078, 8.801, 22.448], [1.785, 8.74, 26.528], [8.781, 3.49, 26.523], [0.027, 3.52, 24.566], [1.66, 6.302, 21.384], [3.415, 10.331, 18.196], [1.881, 1.019, 21.106], [8.832, 2.709, 22.753], [7.03, 3.523, 24.571], [7.032, 0.999, 24.773], [8.784, 8.741, 26.536], [5.229, 7.884, 22.878], [7.735, 5.184, 21.784], [7.03, 4.779, 26.155], [6.996, 3.555, 22.412], [5.171, 6.325, 21.109], [8.652, 7.524, 22.922], [8.787, 0.682, 26.583], [8.817, 6.684, 21.063], [1.961, 7.412, 22.998], [1.194, 6.642, 16.434], [6.342, 6.749, 17.602], [7.07, 3.844, 18.253], [3.541, 8.772, 24.576], [3.008, 8.26, 17.918], [8.783, 7.368, 25.064], [2.688, 1.812, 17.808], [9.903, 9.23, 15.076], [8.365, 5.433, 16.439], [3.715, 0.084, 21.747], [3.892, 0.721, 15.361], [3.373, 5.415, 17.802], [1.624, 2.52, 16.339], [7.501, 5.555, 17.863], [10.035, 9.591, 21.723], [1.066, 2.886, 20.527], [0.186, 7.838, 21.145], [3.477, 7.512, 20.916], [0.132, 9.017, 13.581], [1.802, 9.113, 13.769], [3.719, 10.258, 16.243], [5.562, 4.976, 15.726], [4.89, 0.69, 14.426], [5.956, 3.801, 19.31], [8.656, 6.186, 19.03], [5.159, 6.303, 14.77], [10.234, 0.569, 20.828], [1.97, 10.418, 19.486], [1.388, 3.813, 17.541], [10.216, 7.505, 12.971], [1.248, 3.674, 14.861], [4.887, 8.839, 12.355], [6.398, 2.919, 20.478], [6.784, 7.494, 20.903], [5.015, 0.205, 19.181], [0.356, 1.462, 16.337], [2.23, 6.711, 17.745], [5.011, 5.667, 13.03]]}, "structure_after_r2SCAN": {"cell_angstrom": [10.5, 10.5, 32.0], "elements": "O O O O O Si O Si O O O O Si O Si O Si O Si O O O O Si O Si Si Si O Si O O O Si O Si Si O Si Si O O Si O O Si O Si O O O O O O O Si Si O O O O Si O O O O O O Si O O Si O Hf O O O O Hf Hf O O Hf O O Hf O O Hf O Hf O O O O O Hf O Hf O O O O O O O Hf O O O Hf Hf Hf O O Hf O Hf Hf O O O Hf Hf Hf O O O O O O Hf Hf Hf O O Hf O O O O O O Hf O O O O B O Tc Tc Tc O O O Tc O O O O B O Tc O O O O O O O O O O Tc O", "tags": "00010111010101100110000000010110111000000010110111001100010111111011110112222121121122112121222212112222122121122112121222111122211211121111121211111111111111111111111111111111", "positions_angstrom": [[1.98, 3.914, 8.174], [7.871, 2.614, 8.291], [5.545, 5.747, 6.795], [4.611, 7.631, 10.125], [4.013, 0.08, 6.215], [2.206, 2.05, 11.545], [3.373, 5.322, 10.467], [0.813, 4.134, 13.311], [9.98, 6.447, 5.414], [8.511, 2.088, 12.884], [4.756, 4.007, 8.563], [5.498, 0.895, 11.993], [0.583, 4.335, 8.903], [6.539, 9.389, 10.44], [3.718, 8.346, 11.275], [0.914, 9.46, 9.153], [7.845, 2.907, 6.676], [1.083, 2.907, 12.295], [2.067, 10.442, 9.712], [8.814, 4.104, 6.155], [8.344, 1.584, 5.841], [6.611, 7.559, 8.472], [1.002, 4.284, 5.76], [5.262, 9.753, 6.831], [1.362, 9.98, 6.639], [8.335, 0.04, 6.363], [10.143, 5.045, 6.254], [8.674, 0.703, 12.062], [5.351, 8.254, 6.208], [5.647, 4.318, 12.564], [10.088, 10.495, 12.478], [2.798, 0.661, 8.467], [9.74, 4.44, 13.117], [6.089, 9.885, 11.912], [3.025, 1.295, 12.697], [9.176, 7.733, 6.052], [5.084, 4.227, 6.994], [10.095, 8.07, 7.349], [2.203, 3.553, 6.585], [0.196, 9.522, 7.704], [6.27, 3.27, 6.426], [4.989, 9.603, 8.418], [4.552, 1.544, 13.137], [9.394, 0.018, 7.618], [8.682, 1.126, 10.466], [4.216, 4.021, 10.072], [2.123, 1.965, 6.28], [2.055, 5.831, 11.23], [7.571, 10.1, 12.569], [5.559, 4.094, 10.976], [6.756, 10.362, 6.702], [8.835, 9.25, 5.434], [2.43, 7.399, 11.53], [4.364, 3.506, 19.018], [10.26, 2.956, 9.076], [2.582, 0.539, 6.868], [6.294, 7.138, 6.925], [3.132, 9.708, 10.65], [7.734, 7.048, 6.244], [6.473, 7.352, 14.86], [8.48, 3.68, 10.796], [8.511, 3.654, 12.432], [7.189, 4.381, 12.995], [1.759, 5.313, 12.74], [1.361, 1.059, 10.615], [10.331, 5.324, 7.856], [3.283, 2.79, 10.576], [0.862, 5.246, 10.247], [8.786, 2.554, 9.651], [4.856, 3.12, 13.289], [3.7, 4.014, 6.177], [5.71, 8.529, 9.373], [9.95, 5.48, 21.564], [1.384, 7.562, 25.328], [4.882, 0.879, 26.856], [-0.366, 1.192, 25.03], [4.881, 3.686, 26.794], [3.126, 2.561, 21.041], [8.385, 2.312, 25.323], [2.503, 3.768, 19.423], [0.955, 9.979, 22.446], [1.382, 0.879, 26.851], [3.136, 3.862, 22.724], [0.966, 6.707, 19.368], [4.886, 8.939, 26.802], [4.885, 7.563, 25.333], [3.742, 7.194, 15.267], [6.235, 0.27, 22.111], [3.135, 10.228, 26.428], [2.807, 5.148, 20.869], [-0.364, 10.23, 26.426], [4.74, 5.106, 22.775], [3.134, 1.194, 25.036], [8.384, 6.127, 26.853], [4.879, 6.126, 26.856], [6.638, 8.971, 24.851], [2.975, 8.972, 22.771], [-0.366, 6.446, 25.034], [4.931, 1.35, 21.203], [8.691, 10.333, 23.213], [1.382, 6.126, 26.849], [3.134, 6.446, 25.033], [1.38, 3.686, 26.789], [6.633, 6.447, 25.041], [8.288, 9.158, 20.971], [3.127, 3.716, 24.839], [-0.369, 4.975, 26.418], [1.44, 4.976, 23.003], [-0.366, 8.966, 24.848], [1.38, 2.399, 23.155], [-0.187, 3.736, 22.551], [3.13, 4.976, 26.42], [4.883, 2.312, 25.327], [5.511, 5.394, 19.926], [2.92, 2.014, 15.452], [6.635, 10.229, 26.432], [4.829, 2.532, 23.137], [1.383, 2.311, 25.32], [6.698, 8.997, 22.736], [1.387, 8.937, 26.797], [8.382, 3.688, 26.792], [-0.371, 3.717, 24.835], [1.262, 6.523, 21.639], [3.191, 10.563, 18.413], [1.519, 1.209, 21.346], [8.448, 2.92, 23.012], [6.632, 3.72, 24.841], [6.634, 1.197, 25.042], [8.386, 8.938, 26.805], [4.844, 8.069, 23.15], [7.332, 5.385, 22.057], [6.632, 4.977, 26.425], [6.612, 3.759, 22.698], [4.812, 6.518, 21.37], [8.247, 7.71, 23.179], [8.389, 0.88, 26.853], [8.423, 6.879, 21.33], [1.571, 7.614, 23.254], [1.095, 7.047, 16.626], [5.973, 6.724, 17.651], [6.684, 3.952, 18.539], [3.142, 8.97, 24.846], [2.902, 8.476, 18.252], [8.385, 7.565, 25.333], [2.419, 2.011, 17.899], [9.872, 9.294, 15.113], [8.143, 5.41, 16.766], [3.333, 0.271, 22.018], [3.788, 0.898, 15.523], [3.077, 5.654, 18.024], [1.501, 2.744, 16.421], [7.168, 5.63, 18.104], [9.654, 9.827, 21.903], [0.721, 3.1, 20.735], [-0.197, 8.03, 21.347], [3.102, 7.697, 21.188], [0.104, 9.124, 13.616], [1.773, 9.232, 13.795], [3.636, 10.496, 16.468], [5.327, 4.976, 15.703], [4.752, 0.808, 14.554], [5.568, 3.988, 19.601], [8.224, 6.384, 19.291], [5.123, 6.366, 14.778], [9.877, 0.798, 21.011], [1.705, 10.743, 19.649], [1.128, 4.005, 17.585], [10.192, 7.638, 12.95], [1.152, 3.81, 14.872], [4.867, 8.854, 12.38], [5.984, 3.127, 20.773], [6.399, 7.702, 21.172], [4.725, 0.435, 19.462], [0.23, 1.685, 16.312], [2.009, 6.994, 18.023], [4.948, 5.732, 13.03]]}, "run_times": ["melt and quench of 2 cells with the learned potential PET-MAD, 64 runs (176 atoms): 3,810 to 7,221 s each on 4 vCPUs (AMD EPYC).", "r²SCAN relaxation, 127 runs (176 atoms): 197 to 989 s each on 16 vCPUs (AMD EPYC, Intel Xeon).", "HSE06 single point, 3 runs (176 atoms): 1,290 to 1,454 s each on 16 vCPUs (AMD EPYC, Intel Xeon)."]}